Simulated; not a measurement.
{"formula": "C19H11F3FeO4", "space_group": "P-1", "property": "Mössbauer parameters", "of": {"nucleus": "57Fe"}, "method": {"name": "r²SCAN+rVV10", "program": "dft", "known_error": "In our tests its isomer shifts missed 37 measured ones by 0.07 mm/s on average, and its splittings were typically a quarter off, but far more in FeSi, FeP and FeSe and where d orbitals are nearly degenerate."}, "notes": ["The parameters are for atoms at rest. Velocities are for the γ ray of 14.41 keV. The splitting has the sign of eQVzz, for the excited level's tabulated quadrupole moment Q of +160 mb (Stone, IAEA, INDC(NDS)-0833, 2021).", "The isomer shift is against α-iron, at room temperature, from the density at the nucleus by a straight line that is fitted to the measured shifts of 37 sites.", "The remaining notes are on the crystal's structure and ground state.", "In a crystal of molecules, the gap in r²SCAN+rVV10 was typically 35 to 45% narrower than by G₀W₀ in our tests."], "structure": {"cell": {"a": 7.962, "b": 9.284, "c": 11.985, "alpha": 110.52, "beta": 92.76, "gamma": 101.28}, "sites": [["Fe", "2i", 0.239, 0.0607, 0.2001], ["H", "2i", 0.0342, 0.828, 0.2645], ["H", "2i", 0.0261, 0.8712, 0.0193], ["H", "2i", 0.0641, 0.6681, 0.6628], ["H", "2i", 0.1535, 0.1111, 0.6128], ["H", "2i", 0.1632, 0.6451, 0.2036], ["H", "2i", 0.1687, 0.7151, 0.8685], ["H", "2i", 0.2286, 0.5629, 0.4944], ["H", "2i", 0.2811, 0.4113, 0.1194], ["H", "2i", 0.3162, 1.0073, 0.4463], ["H", "2i", 0.3597, 0.7341, 0.3876], ["H", "2i", 0.3482, 0.3263, 0.9088], ["C", "2i", 0.0175, 0.961, 0.7584], ["C", "2i", 0.0313, 0.8909, 0.2039], ["C", "2i", 0.0863, 0.8392, 0.0877], ["C", "2i", 0.0974, 0.8959, 0.649], ["C", "2i", 0.1183, 0.7408, 0.6139], ["C", "2i", 0.1577, 0.6983, 0.0421], ["C", "2i", 0.1658, 0.99, 0.5858], ["C", "2i", 0.191, 0.6106, 0.1115], ["C", "2i", 0.1944, 0.6486, 0.9235], ["C", "2i", 0.2101, 0.682, 0.5192], ["C", "2i", 0.2584, 0.9312, 0.4916], ["C", "2i", 0.2578, 0.4778, 0.0639], ["C", "2i", 0.2624, 0.5159, 0.8768], ["C", "2i", 0.2823, 0.7779, 0.4587], ["C", "2i", 0.2944, 0.4289, 0.946], ["C", "2i", 0.3117, 0.2307, 0.3355], ["C", "2i", 0.2977, 0.4673, 0.7492], ["C", "2i", 0.3366, 0.1037, 0.0817], ["C", "2i", 0.4015, 0.9737, 0.2321], ["O", "2i", 0.014, 0.1174, 0.1707], ["O", "2i", 0.3601, 0.3344, 0.4247], ["O", "2i", 0.3973, 0.1289, 0.0038], ["O", "2i", 0.5037, 0.9099, 0.2492], ["F", "2i", 0.1495, 0.4041, 0.6708], ["F", "2i", 0.3816, 0.5908, 0.7237], ["F", "2i", 0.3933, 0.3583, 0.7203]], "relaxed_in": "r²SCAN+rVV10", "starting_structure": "a measured one from the Crystallography Open Database"}, "values": {"sites": {"Fe": {"isomer_shift_mm_per_s": -0.12, "quadrupole_splitting_mm_per_s": 1.89, "Vzz_1e21_V_per_m2": 10.4, "asymmetry": 0.77, "Vzz_axis": "at 16° to its shortest bond (to C)"}}}, "ground_state": {"method": "r²SCAN+rVV10", "program": "dft", "energy_above_hull_meV_per_atom": 298, "magnetic_order": "none"}, "notes_on_the_results": {"notes": ["By Löwdin's projections, Fe's d orbitals hold 6.82 electrons, and dxy + dx²−y² − (dxz + dyz)/2 − dz² is +0.32, with z along the axis of Vzz. These counts move charge from anions to cations, so they compare only between sites with like neighbours, and to about 0.03 electron. A positive imbalance makes Vzz more positive, but uneven p orbitals, which aren't counted, often outweigh it.", "The remaining notes are on the crystal's structure and ground state.", "Its volume ends 5% smaller than in the measured structure from which it began. The calculation leaves out thermal and zero-point expansion."]}, "run_times": {"this_property": ["r²SCAN+rVV10 single point with electric field gradients (76 atoms, 60 k-points): 81 s on 16 vCPUs (Intel Xeon).", "r²SCAN+rVV10 single point (76 atoms, 60 k-points): 2.6 min on 16 vCPUs (Intel Xeon).", "Together these used 63 vCPU-minutes."]}}